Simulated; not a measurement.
{"title": "Ge in place of In, by its depth in InAs(110)", "sort": "surface segregation", "process": "epitaxy on InAs from the vapour, or its doping, pretreatment or contamination", "equation": "Ge (deep) + In (shallow) → Ge (shallow) + In (deep)", "surface": "InAs(110): unreconstructed, and the face of cleavage rather than the usual one of growth. It is clean.", "series": [{"series": "surface segregation, as the dopant changes (its sublattice: cation sites; crystal: InAs; face: (110); cover: none)", "what_changes": "the dopant", "here": "Ge"}, {"series": "surface segregation, as the crystal changes (dopant: Ge; its sublattice: cation sites; face: (110); cover: none)", "what_changes": "the crystal", "here": "InAs"}], "method": {"slab": "The slab has 9 atomic layers, and was built at the bulk's r²SCAN+rVV10 lattice constants. Its lowest layer is held, as is the underside's ending of H. The top's reconstruction and cover were chosen, and weren't tested against others. The dopant was relaxed from the lattice's sites, and from those with four neighbours in the lattice also with one bond stretched. No other form, such as an interstitial, was searched for. For this record DFT relaxed all but the 24 held atoms of the slab's 120 (In₅₃GeAs₅₄H₁₂), in a periodic cell of 12.90 by 12.17 Å at 90° (1.57 nm²) that is 32.5 Å high.", "dft": "Plane-wave PAW DFT in our DFT code, with a cutoff of 510 eV (around which the plane waves fade out), a 2×2 mesh of k-points shifted from Γ by 0.5 and 0.5 of a step, Gaussian smearing of 0.02 eV and a dipole correction. Structures were converged on r²SCAN+rVV10's own forces, to 0.03 eV/Å unless a doubt says otherwise, by our optimiser, in which a learned potential only chooses the next point. Each energy is then a single point with a search for lower electronic states, magnetic ones included. The values in HSE06-D3(BJ), rev-vdW-DF2 and RPBE are such single points on r²SCAN+rVV10's structures, and not those methods' own minima or saddles. RPBE has no dispersion term, so can put a state that dispersion binds, as it does a large adsorbed molecule, far too high. The values on a finer k-mesh are single points on the same structures.", "search": "Each slab was relaxed by DFT from the built lattice, with no search for rebuilt forms, so a lower form may exist.", "warnings": "The optimiser's points go through the program's interface for dynamics, which can warn of a trajectory's energy whenever the search jumps to an unrelated structure. A real change of electronic state at a given structure shows against its single point, and is then listed as a doubt."}, "known_errors": ["This sort of step missed our check against measurements. Against 6 measured segregation enthalpies on Si(001) and Ge(001), r²SCAN+rVV10 was off by 0.29 eV on average (53% of their mean size), and too low in 4. On the same structures the error was 0.30 eV (53%) in HSE06-D3(BJ), 0.26 eV (47%) in rev-vdW-DF2, 0.28 eV (51%) in RPBE. Of 9 differences over 0.3 eV between those cases, r²SCAN+rVV10 had the right sign in 8, and was off by 0.39 eV (72%) on average. The references are all one laboratory's, from growth that may not have reached equilibrium, and no compound was checked.", "On our structures, mostly of non-metals, VASP's single points repeated 133 of r²SCAN+rVV10's barriers to 0.008 eV on average (1% of their mean size), and 159 reaction energies to 0.012 eV (1%). A finer k-mesh moved such values by under 0.01 eV on average (under 1%), and by 0.17 eV at most.", "Segregation energies can depend more on the k-mesh than that average, where the dopant gives a carrier. A dopant can also give its carrier to the surface's own states, and its energy then needn't have levelled off by the deep reference's layer.", "Energies are electronic ones, extrapolated to no smearing, with no zero-point, thermal or entropy terms and no spin–orbit coupling. They hold for this slab and coverage, and the slab's size wasn't varied for this case."], "values": [{"quantity": "segregation energy to the top atomic layer", "definition": "The neutral slab's energy with the Ge atom there, less that with it in the sixth atomic layer, so it's negative where the shallower site is favoured. There is one Ge atom to 157 Å² of the face, so neither state is the dilute bulk's.", "eV": {"r²SCAN+rVV10": -0.5, "HSE06-D3(BJ)": -0.58, "rev-vdW-DF2": -0.26, "RPBE": -0.28, "r²SCAN+rVV10 on a finer k-mesh": -0.4}, "agreement": "The slab's 3 methods with dispersion agree on the sign, and span 0.32 eV, or 64% of r²SCAN+rVV10's value. RPBE, without dispersion, has the same sign as r²SCAN+rVV10."}, {"quantity": "segregation energy to the second atomic layer", "definition": "As for the value before, at this site.", "eV": {"r²SCAN+rVV10": -0.11, "HSE06-D3(BJ)": -0.15, "rev-vdW-DF2": -0.06, "RPBE": -0.01, "r²SCAN+rVV10 on a finer k-mesh": -0.14}, "agreement": "The slab's 3 methods with dispersion agree on the sign, and span 0.09 eV, or 82% of r²SCAN+rVV10's value."}, {"quantity": "segregation energy to the third atomic layer", "definition": "As for the value before, at this site.", "eV": {"r²SCAN+rVV10": -0.08, "HSE06-D3(BJ)": -0.08, "rev-vdW-DF2": -0.07, "RPBE": -0.07, "r²SCAN+rVV10 on a finer k-mesh": -0.06}, "agreement": "The slab's 3 methods with dispersion agree on the sign, and span 0.01 eV. RPBE, without dispersion, has the same sign as r²SCAN+rVV10."}, {"quantity": "segregation energy to the fourth atomic layer", "definition": "As for the value before, at this site.", "eV": {"r²SCAN+rVV10": -0.01, "HSE06-D3(BJ)": -0.01, "rev-vdW-DF2": -0.01, "RPBE": 0.0, "r²SCAN+rVV10 on a finer k-mesh": -0.02}, "agreement": "The slab's 3 methods with dispersion agree on the sign, and span 0.00 eV."}], "states": {"about": "All of these are r²SCAN+rVV10's, unless a key names another method. An atom's number is its place in the cell, and a bonded neighbour is any atom within about 1.3 times the sum of the covalent radii, which at a saddle can be a mere contact. Atoms' moments are Hirshfeld's. A slab's gap and edges are those of the whole thin slab at its k-points, surface states and underside included, so they aren't the material's own. Those points omit Γ, so they can overstate even the slab's gap, and serve only to compare states. The dipole is the whole cell's, and is positive where its positive end is on top.", "each": [{"state": "Ge in the top atomic layer", "formula": "In₅₃GeAs₅₄H₁₂", "forms_relaxed_by_dft": 1, "bonded_neighbours_Å": {"Ge8": "As20 2.46, As4 2.48, As5 2.48"}, "bader_charges_e": {"Ge8": 0.36}, "moments_muB": {"cell": 1.0, "Ge8": 0.48}, "gap_eV": {"r²SCAN+rVV10": 0.82, "HSE06-D3(BJ)": 1.12}, "band_edges_from_the_vacuum_eV": {"r²SCAN+rVV10": {"highest_filled": -4.96, "lowest_empty": -4.14}, "HSE06-D3(BJ)": {"highest_filled": -5.06, "lowest_empty": -3.95}}, "dipole_e_Å": 0.07, "positions_Å": "As4 2.34 4.43 24.79; As5 6.26 4.43 24.79; Ge8 4.30 5.89 24.38; As20 4.30 7.41 22.45"}, {"state": "Ge in the second atomic layer", "formula": "In₅₃GeAs₅₄H₁₂", "forms_relaxed_by_dft": 2, "bonded_neighbours_Å": {"Ge16": "As4 2.49, As13 2.53, As14 2.54, As28 2.54"}, "bader_charges_e": {"Ge16": 0.47}, "moments_muB": {"cell": 1.0, "Ge16": 0.11}, "gap_eV": {"r²SCAN+rVV10": 0.18, "HSE06-D3(BJ)": 0.32}, "band_edges_from_the_vacuum_eV": {"r²SCAN+rVV10": {"highest_filled": -4.02, "lowest_empty": -3.84}, "HSE06-D3(BJ)": {"highest_filled": -3.96, "lowest_empty": -3.64}}, "dipole_e_Å": 0.14, "positions_Å": "As4 2.15 4.13 24.65; As13 0.05 1.48 22.41; As14 4.25 1.48 22.42; Ge16 2.15 2.90 22.47; As28 2.15 4.39 20.41"}, {"state": "Ge in the third atomic layer", "formula": "In₅₃GeAs₅₄H₁₂", "forms_relaxed_by_dft": 2, "bonded_neighbours_Å": {"Ge32": "As20 2.53, As44 2.53, As29 2.54, As28 2.54"}, "bader_charges_e": {"Ge32": 0.49}, "moments_muB": {"cell": 1.0}, "gap_eV": {"r²SCAN+rVV10": 0.18, "HSE06-D3(BJ)": 0.32}, "band_edges_from_the_vacuum_eV": {"r²SCAN+rVV10": {"highest_filled": -4.15, "lowest_empty": -3.97}, "HSE06-D3(BJ)": {"highest_filled": -4.08, "lowest_empty": -3.76}}, "dipole_e_Å": 0.08, "positions_Å": "As20 4.30 7.42 22.34; As28 2.24 4.49 20.36; As29 6.36 4.49 20.36; Ge32 4.30 5.98 20.27; As44 4.30 7.45 18.20"}, {"state": "Ge in the fourth atomic layer", "formula": "In₅₃GeAs₅₄H₁₂", "forms_relaxed_by_dft": 2, "bonded_neighbours_Å": {"Ge40": "As37 2.54, As38 2.54, As28 2.55, As52 2.55"}, "bader_charges_e": {"Ge40": 0.5}, "moments_muB": {"cell": 1.0, "Ge40": 0.11}, "gap_eV": {"r²SCAN+rVV10": 0.18, "HSE06-D3(BJ)": 0.32}, "band_edges_from_the_vacuum_eV": {"r²SCAN+rVV10": {"highest_filled": -4.09, "lowest_empty": -3.91}, "HSE06-D3(BJ)": {"highest_filled": -4.03, "lowest_empty": -3.71}}, "dipole_e_Å": 0.11, "positions_Å": "As28 2.15 4.38 20.27; As37 0.07 1.47 18.15; As38 4.23 1.47 18.15; Ge40 2.15 2.94 18.18; As52 2.15 4.39 16.09"}, {"state": "Ge in the sixth atomic layer", "formula": "In₅₃GeAs₅₄H₁₂", "forms_relaxed_by_dft": 2, "bonded_neighbours_Å": {"Ge64": "As61 2.54, As62 2.55, As52 2.55, As76 2.56"}, "bader_charges_e": {"Ge64": 0.5}, "moments_muB": {"cell": 1.0, "Ge64": 0.11}, "gap_eV": {"r²SCAN+rVV10": 0.19, "HSE06-D3(BJ)": 0.34}, "band_edges_from_the_vacuum_eV": {"r²SCAN+rVV10": {"highest_filled": -4.12, "lowest_empty": -3.93}, "HSE06-D3(BJ)": {"highest_filled": -4.06, "lowest_empty": -3.72}}, "dipole_e_Å": 0.09, "positions_Å": "As52 2.15 4.39 15.94; As61 0.07 1.47 13.88; As62 4.23 1.47 13.88; Ge64 2.15 2.93 13.85; As76 2.15 4.40 11.75"}]}, "run_times": ["r²SCAN+rVV10 relaxation in our DFT code, with the learned potential PET-MAD choosing the steps, 9 runs (120 atoms): 345 to 2,038 s each on 32 vCPUs (AMD EPYC, Intel Xeon).", "r²SCAN+rVV10 single point in our DFT code, with a search for lower electronic states, 10 runs (120 atoms): 195 to 619 s each on 32 vCPUs (AMD EPYC, Intel Xeon).", "rev-vdW-DF2 single point in our DFT code, with a search for lower electronic states, 5 runs (120 atoms): 213 to 992 s each on 32 vCPUs (AMD EPYC).", "RPBE single point in our DFT code, with a search for lower electronic states, 5 runs (120 atoms): 122 to 616 s each on 32 vCPUs (AMD EPYC, Intel Xeon).", "HSE06-D3(BJ) single point in our DFT code, with a search for lower electronic states, 5 runs (120 atoms): 42 to 50 s each on one H100.", "r²SCAN+rVV10 single point in our DFT code, with a search for lower electronic states, 4 runs (120 atoms): 569 to 849 s each on 60 vCPUs (AMD EPYC).", "a run of our DFT code that needed more memory (120 atoms): 444 s on 60 vCPUs (AMD EPYC)."]}